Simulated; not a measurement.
{"formula": "Ta3Nb2Al", "space_group": "Cmmm", "property": "relaxed structure and formation energy", "method": {"name": "r²SCAN", "program": "dft", "known_error": "On alloys and other crystals with few anions or none in our tests, it missed measured formation enthalpies by 0.05 eV per atom and volumes by 1.5% on average. Its competing phases and elements may have used any of our builds. Put on one zero, their energies agreed within 0.13 meV per atom in nine of ten, but about one magnetic run in fifty ended in another state."}, "notes": ["A learned potential took the relaxation's first steps, and DFT finished it. No distortion of lower symmetry was looked for, except any that an order of spins or orbitals brings, so the crystal may be unstable against one.", "The values with spin–orbit coupling rest on a further run, with no atom moved. All the others leave it out.", "The hull is built from a list of measured and predicted phases of these elements, in the same method. Most of those were relaxed by a learned potential and then loosely by DFT, which in a few left the potential's cell as it was.", "In our tests the cohesive energies of 22 transition metals missed by 0.4 eV per atom on average, and a compound carries its elements' errors in proportion.", "The states at the Fermi level are averaged over about 0.1 eV.", "A label such as Ta1 counts that element's sites, in the structure's order.", "The formation energy is relative to bcc Ta, bcc Nb and fcc Al.", "Our list of phases has no other structure of this formula, so none was compared."], "values": {"formation_energy_eV_per_atom": -0.109, "energy_above_hull_meV_per_atom": 70, "cohesive_energy_eV_per_atom": 6.83, "band_gap_eV": 0.0, "states_at_fermi_level_per_eV_per_atom": 0.83, "unenhanced_sommerfeld_coefficient_mJ_per_K2_per_mol_of_atoms": 1.96, "density_g_per_cm3": 11.87, "volume_Å3_per_atom": 17.62, "magnetic_order": "none", "formation_energy_with_spin_orbit_eV_per_atom": -0.114, "band_gap_with_spin_orbit_eV": 0.0, "states_at_fermi_level_with_spin_orbit_per_eV_per_atom": 0.86, "dimensions_of_bonding": 3, "is_polar": false, "nearest_neighbours_Å": {"Ta–Nb": 2.77, "Ta–Al": 2.84}, "neighbours": {"Ta1": "4 Nb at 2.77 Å, 4 Al at 2.84 Å and 6 Ta (4 at 3.23 and 2 at 3.45 Å)", "Ta2": "6 Nb (4 at 2.84 and 2 at 2.88 Å), 2 Al at 2.89 Å and 6 Ta (2 at 3.12, 2 at 3.23 and 2 at 3.45 Å)", "Nb": "8 Ta (2 at 2.77, 4 at 2.84 and 2 at 2.88 Å), 2 Al at 3.13 Å and 4 Nb (2 at 3.33 and 2 at 3.45 Å)", "Al": "8 Ta (4 at 2.84 and 4 at 2.89 Å) and 4 Nb at 3.13 Å"}, "shortest_distances_of_other_pairs_Å": {"Al–Al": 3.45}, "lowest_mixture_of_other_formulas": [{"formula": "Nb2Al", "space_group": "P4_2/mnm", "share_of_atoms": 0.5, "formation_energy_eV_per_atom": -0.349, "structure_is_from": "the Materials Project"}, {"formula": "Ta", "space_group": "P-42_1m", "share_of_atoms": 0.5, "formation_energy_eV_per_atom": -0.01, "lies_below_the_elements_reference": true, "structure_is_from": "the Materials Project"}], "energy_above_that_mixture_meV_per_atom": 70}, "structure": {"cell": {"a": 4.51, "b": 13.579, "c": 3.453}, "sites": [["Ta", "2a", 0, 0, 0], ["Ta", "4i", 0, 0.3292, 0], ["Nb", "4j", 0, 0.1598, 0.5], ["Al", "2c", 0.5, 0, 0.5]], "relaxed_in": "r²SCAN", "before_relaxation": {"source": "a calculated one from the Alexandria database", "space_group": "Cmmm", "cell": {"a": 4.521, "b": 13.635, "c": 3.473}, "sites": [["Ta", "2a", 0, 0, 0], ["Ta", "4i", 0, 0.3298, 0], ["Nb", "4j", 0, 0.1601, 0.5], ["Al", "2c", 0.5, 0, 0.5]]}}, "notes_on_the_results": {"notes": ["No lower state came from starting with parallel or opposed spins."]}, "run_times": {"relaxation_and_ground_state": ["The learned potential PET-MAD, first guess at the structure, which DFT may not use (6 atoms): 11 s on 4 vCPUs (AMD EPYC).", "r²SCAN single point, 12 runs: from 8 s (6 atoms, 288 k-points, light settings) to 29 s (12 atoms, 144 k-points, spin-polarised, light settings) on 4 vCPUs (AMD EPYC), summing to 2.8 min.", "r²SCAN relaxation (6 atoms, 336 k-points, 6 steps): 19 s on 4 vCPUs (AMD EPYC).", "r²SCAN relaxation (6 atoms, 864 k-points, 4 steps): 16 s on 16 vCPUs (AMD EPYC).", "r²SCAN single point with band energies (6 atoms, 384 k-points, bands at 318 k-points): 5 s on 16 vCPUs (AMD EPYC).", "r²SCAN single point with density of states (6 atoms, 243 k-points, 1,944-point k-mesh for the density of states): 15 s on 4 vCPUs (AMD EPYC).", "r²SCAN+SOC single point with density of states (6 atoms, 243 k-points, 1,944-point k-mesh for the density of states): 18 s on 16 vCPUs (AMD EPYC).", "Together these used 25 vCPU-minutes."]}}